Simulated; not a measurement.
{"property": "core-level binding energies and their shifts (XPS)", "surface": "bare Al(111)", "species": "BCl3 (boron trichloride), adsorbed whole. Its B is bonded to 1 Al of the surface; 2 of its Cl are each bonded to 1 Al of the surface.", "structure_from": "r²SCAN+rVV10 in our DFT code relaxed it, after a search with a learned potential. It's the lowest structure found in which the adsorbate stays whole, and its reactions, which may lead lower, weren't searched for. In that functional it lies at -0.53 eV from the clean slab and the free adsorbate.", "series": ["Core levels after adsorption of chlorinating gases on bare Al(111), changing the gas", "Core levels after adsorption of BCl3 on the close-packed faces of bare metals, changing the metal"], "slab": "The slab was cut from the bulk crystal, with 4 atomic layers. The lowest 2 are held at the bulk's places. Here its cell has 64 Al, B and 3 Cl in all, on 1.10 nm², which makes 0.91 of the added species per nm².", "definition": "A binding energy is the energy that takes one electron out of that atom's core shell, with the other electrons relaxed and the nuclei held, as in the main line of an X-ray photoelectron spectrum (XPS). It counts from the Fermi level. For a shift from a gas, the clean face's work function is added. A shift is this line less the other, so that a positive one is a higher binding energy. Its initial-state part is the change in the depth of the shell's Kohn–Sham level without a hole, and its final-state part is the rest, which is negative where the hole is better screened. Satellites, multiplets and vibrations are left out.", "method": "Plane-wave PAW DFT in VASP 6.6.1, in r²SCAN, RPBE and PBEsol, all on that one structure, with a cutoff of 450 eV, real-space projectors, Gaussian smearing of 0.15 eV, a Γ-centred 3×3 mesh, and the Coulomb kernel cut off across the vacuum. The PAW files are Al_GW, B and Cl_GW. Each energy is the difference of two self-consistent total energies, with and without the hole (ΔSCF). The hole is spherical and has no spin, and the rest of the core is frozen. The runs have no spin. The electron goes to the Fermi level. Our own classical correction, for a charge and its mirror image with the calculated dipole, takes out the repulsion of the hole's periodic images. Charges are Bader's, from critic2, and count the hole's own. They're only a rough guide to a shift, since a hole makes its atom's basin swell, and the border between two atoms of one element moves easily. So a species' gain of Bader electrons overstates what the hole draws from the slab, most of all where its atom is bonded to the surface. A bond here is a distance within about 0.4 Å of the sum of two covalent radii.", "scale": "The calculation gives only differences, so each functional is made to match one measured line of each element, which no shift depends on: B 1s at 199.98 eV in BCl3 gas (as given by Beach, 1985); Cl 2p3/2 at 207.39 eV in HCl gas (as given by Beach, 1985); Al 2p3/2 at 72.7 eV from the Fermi level in aluminium (as given by Preobrajenski et al., 2021).", "known_errors": "Our lab check was on faces of metals, clean and with atoms or small molecules. r²SCAN missed 19 measured shifts of the substrate's own top atoms by 0.07 eV on average, or 20% of their mean size (RPBE by 0.06 eV and PBEsol by 0.06 eV), and by 0.1 at most, and had the right sign in 15 of the 15 of 0.2 eV or more. It missed 34 binding energies by 0.20 eV on average, or 0.05% (RPBE by 0.26 eV and PBEsol by 0.27 eV), and by 0.7 at most. In a change of those from one species or surface to another it missed by 0.29 eV, or 23% of the changes' mean size. That met our own marks. It had no case like this one, with such a species on this sort of substrate, so these values' errors may be larger. On the molecules by which we chose the PAW files, r²SCAN's shifts differed on average from those of all-electron PySCF, whose whole core relaxes, by 0.10 eV for B (3%; 5 molecules; 0.12 eV in the final-state part alone), 0.09 eV for Cl (3%; 7 molecules; 0.03 eV in the final-state part alone) and 0.15 eV for Al (6%; 6 molecules; 0.09 eV in the final-state part alone). In tests on Al, Cu or Ru, a line moved by 0.02 eV on average and 0.07 at most with the holes twice as far apart, at the same coverage (6 holes, in PBEsol); by 0.01 eV on average and 0.02 at most with a finer k-mesh (6 holes, in PBEsol); by 0.04 eV on average and 0.14 at most with a cutoff of 600 eV and exact projectors (6 holes, in r²SCAN). At the top of a tall species the holes' distance moved one by 0.11 eV. No thicker slab of a metal was tested. No shift of a surface species from a free molecule was checked against measurements, and such a one also has the error of the face's vacuum level. The lines are for this coverage, and include the field of the species in the other cells. In three PBEsol tests outside metals, a quarter of the coverage moved a line by 0.14 to 0.37 eV, or 14 to 27% of the species' change to the vacuum level. A line also depends on its structure: bonds 0.02 Å shorter moved one molecule's Hf 4f by 0.22 eV.", "substrate": {"about": "Its own lines are of a hole in a supercell of 64 atoms of the bulk crystal, at the slab's calculated lattice. The scales' crystals have lattices of their own, so even a pure metal's line can differ a little from the one that sets its scale.", "binding_energy_eV": {"Al 2p3/2": {"r²SCAN": 72.65, "RPBE": 72.64, "PBEsol": 72.64}}, "clean_face's_work_function_eV": {"r²SCAN": 4.07, "RPBE": 3.97, "PBEsol": 4.1}, "work_function_with_the_species_in_r²SCAN_eV": 4.63}, "lines": [{"line": "B 1s", "atom": "B1", "which_is": "B in BCl3, bonded to 3 Cl, and to Al of the surface", "atoms_like_it_with_itself": 1, "bond_lengths_ang": {"Cl": [1.8, 1.94, 1.95], "surface Al": [2.22]}, "height_over_the_clean_face's_outermost_heavy_atom_ang": 2.3, "binding_energy_eV": {"r²SCAN": 191.04, "RPBE": 191.33, "PBEsol": 191.35}, "shifts": [{"from": "free BCl3's B bonded to 3 Cl", "eV": {"r²SCAN": -4.88, "RPBE": -4.68, "PBEsol": -4.53}, "initial-state_part_in_r²SCAN_eV": -1.64, "final-state_part_in_r²SCAN_eV": -3.24}], "in_r²SCAN": {"bader_charge_without_and_with_the_hole_e": [0.86, -0.05], "species'_gain_of_bader_electrons_with_the_hole": 0.64, "correction_for_the_hole's_images_already_included_eV": -0.02}}, {"line": "Cl 2p3/2", "atom": "Cl2", "which_is": "Cl in BCl3, bonded to B, and to Al of the surface", "atoms_like_it_with_itself": 2, "bond_lengths_ang": {"B": [1.95], "surface Al": [2.47]}, "height_over_the_clean_face's_outermost_heavy_atom_ang": 2.6, "binding_energy_eV": {"r²SCAN": 199.41, "RPBE": 199.42, "PBEsol": 199.48}, "shifts": [{"from": "free BCl3's Cl bonded to B", "eV": {"r²SCAN": -3.4, "RPBE": -3.39, "PBEsol": -3.28}, "initial-state_part_in_r²SCAN_eV": -0.45, "final-state_part_in_r²SCAN_eV": -2.95}], "in_r²SCAN": {"bader_charge_without_and_with_the_hole_e": [-0.77, -0.12], "species'_gain_of_bader_electrons_with_the_hole": 0.46, "correction_for_the_hole's_images_already_included_eV": -0.03}}, {"line": "Cl 2p3/2", "atom": "Cl3", "which_is": "Cl in BCl3, bonded to B", "atoms_like_it_with_itself": 1, "bond_lengths_ang": {"B": [1.8]}, "height_over_the_clean_face's_outermost_heavy_atom_ang": 3.6, "binding_energy_eV": {"r²SCAN": 199.2, "RPBE": 199.23, "PBEsol": 199.27}, "shifts": [{"from": "free BCl3's Cl bonded to B", "eV": {"r²SCAN": -3.61, "RPBE": -3.59, "PBEsol": -3.49}, "initial-state_part_in_r²SCAN_eV": -1.29, "final-state_part_in_r²SCAN_eV": -2.32}], "in_r²SCAN": {"bader_charge_without_and_with_the_hole_e": [-0.73, -0.04], "species'_gain_of_bader_electrons_with_the_hole": 0.48, "correction_for_the_hole's_images_already_included_eV": -0.1}}, {"line": "Al 2p3/2", "atom": "Al4", "which_is": "surface Al bonded to 9 Al, and to B of the species", "atoms_like_it_with_itself": 1, "bond_lengths_ang": {"Al": "2.81 to 2.97", "species B": [2.22]}, "height_over_the_clean_face's_outermost_heavy_atom_ang": 0.2, "binding_energy_eV": {"r²SCAN": 72.4, "RPBE": 72.46, "PBEsol": 72.47}, "shifts": [{"from": "the substrate's own line", "eV": {"r²SCAN": -0.26, "RPBE": -0.19, "PBEsol": -0.17}, "initial-state_part_in_r²SCAN_eV": -0.31, "final-state_part_in_r²SCAN_eV": 0.05}], "in_r²SCAN": {"bader_charge_without_and_with_the_hole_e": [0.71, -0.83], "correction_for_the_hole's_images_already_included_eV": 0.0}}, {"line": "Al 2p3/2", "atom": "Al5", "which_is": "surface Al bonded to 9 Al, and to Cl of the species", "atoms_like_it_with_itself": 2, "bond_lengths_ang": {"Al": "2.78 to 2.94", "species Cl": [2.47]}, "height_over_the_clean_face's_outermost_heavy_atom_ang": 0.1, "binding_energy_eV": {"r²SCAN": 73.01, "RPBE": 73.03, "PBEsol": 73.03}, "shifts": [{"from": "the substrate's own line", "eV": {"r²SCAN": 0.36, "RPBE": 0.39, "PBEsol": 0.39}, "initial-state_part_in_r²SCAN_eV": 0.41, "final-state_part_in_r²SCAN_eV": -0.05}], "in_r²SCAN": {"bader_charge_without_and_with_the_hole_e": [0.39, -0.87], "correction_for_the_hole's_images_already_included_eV": 0.0}}], "agreement_of_the_functionals": {"shifts_whose_sign_they_agree_on": 5, "shifts_whose_sign_they_disagree_on": 0, "their_mean_span": "0.14 eV, or 5% of the shifts' mean size"}, "clean_face's_top_atoms'_binding_energies_in_r²SCAN_eV": ["Al bonded to 9 Al, 0.0 Å deep: 72.58", "Al bonded to 12 Al, 2.3 Å deep: 72.63"], "structure": {"about": "In Å, with z along the outward normal. The atoms with lines are numbered, and the rest of the species and the slab's nearest atoms follow.", "cell_ang": [[11.281, 0.0, 0.0], [-5.641, 9.77, 0.0], [0.0, 0.0, 21.0]], "atoms": ["B1 0.00 0.00 0.00", "Cl2 1.52 1.19 0.26", "Cl3 0.01 -1.28 1.27", "Al4 0.00 -0.81 -2.07", "Al5 1.47 1.68 -2.16", "Cl -1.50 1.20 0.26", "Al -1.45 1.69 -2.17", "Al 2.84 4.10 -2.29", "Al 4.27 1.65 -2.34", "Al -1.40 -3.23 -2.28", "Al 1.43 -3.23 -2.26", "Al 0.01 4.10 -2.30", "Al -2.85 -0.81 -2.35", "Al 2.87 -0.82 -2.33", "Al 1.41 0.04 -4.55", "Al 2.83 2.46 -4.61", "Al 0.02 2.45 -4.59", "Al -1.37 0.04 -4.54", "Al 0.03 -2.39 -4.58"]}, "run_times": ["the ground state of a slab in VASP, in PBEsol and then RPBE and then r²SCAN (68 atoms): 475 s on 16 vCPUs (AMD EPYC).", "a core hole of a slab in VASP, in PBEsol and then RPBE and then r²SCAN, 5 runs (68 atoms): 338 to 565 s each on 16 vCPUs (AMD EPYC, Intel Xeon)."]}